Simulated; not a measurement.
{"formula": "GdScO3", "space_group": "Pnma", "property": "core-level shift in X-ray photoemission", "of": {"line": "O 1s", "reference": "IrO₂, in space group 136"}, "method": {"name": "r²SCAN without spin–orbit coupling, with a core electron taken out of one atom in a supercell of 80 atoms, and the valence electrons relaxed (ΔSCF). Our own script subtracts the reference crystal's result", "program": "VASP 6.6.1, with our DFT code and pydefect 0.10.1 for a charged supercell's images", "known_error": "Our only tests on magnets were ten lines of Fe, Co, Ni, NiO, Co₃Sn₂S₂, CuBi₂O₄ and VN (to which r²SCAN gives moments), of which divalent Cu's lay 1.5 eV below the measured one, and the others from 0.7 below to 0.4 above, while in ionic oxides without moments most lines were about 1 eV too high."}, "notes": ["The spins were started in the crystal's antiferromagnetic order. The reference, IrO₂, is calculated with no moments allowed, so any shift includes what the moments themselves do.", "The hole leaves the supercell charged. The screening part includes a correction of +0.41 eV for its periodic images, with the electrons' permittivity of 4.9 to 5.2 that our DFT code gives in PBEsol.", "Counted from the valence band's top, as the known error's measurements of such crystals are too, a shift tells as much of that top as of the atom's charge. Counted from the Fermi level, as most spectra are, the line would lie higher by up to that top's real distance from the conduction band. The top is r²SCAN's, whose error differs between kinds of state, so a small shift between two crystals with unlike tops may be the functional's.", "The f states of Gd are treated as ordinary bands, without spin–orbit coupling or a correction for their correlation. If they lie at the valence band's top, the energy, which is counted from there, is less sure than usual.", "The sites of O are numbered as the structure lists them, and a value without a site is the mean over its atoms.", "A positive shift is a higher binding energy than the reference's. The initial-state part is from the level's depth in the ground state, and the screening part is positive where the hole is screened less well than in the reference. Satellites, vibrations and surfaces are left out.", "The level's depth is from the crystal's own cell, and the screening part from two runs of the supercell with the same settings, with the hole and without. There the hole's atom is a species of its own, and the others may have softer PAW files.", "The reference was calculated at its measured structure.", "The remaining notes are on the crystal's structure and ground state.", "The gap in r²SCAN is typically 20 to 30% too narrow, by our tests.", "r²SCAN can choose the wrong magnetic order, or give one to a crystal that really has none."], "caution": "The crystal's structure or ground state is in some doubt; see the notes after the results.", "structure": {"cell": {"a": 5.75, "b": 7.944, "c": 5.479}, "sites": [["Gd", "4c", 0.0609, 0.25, 0.4819], ["Sc", "4a", 0, 0, 0], ["O", "4c", 0.4498, 0.25, 0.6221], ["O", "8d", 0.1953, 0.5638, 0.6929]], "relaxed_in": "r²SCAN", "starting_structure": "a measured one from the Crystallography Open Database"}, "values": {"binding_energy_from_the_valence_band_top_eV": 527.42, "binding_energy_shift_eV": -2.58, "initial_state_part_eV": -4.02, "screening_part_eV": 1.44, "binding_energy_from_the_valence_band_top_by_site_eV": {"O1": 527.4, "O2": 527.43}, "binding_energy_shift_by_site_eV": {"O1": -2.6, "O2": -2.57}, "initial_state_part_by_site_eV": {"O1": -4.06, "O2": -4.0}, "screening_part_by_site_eV": {"O1": 1.46, "O2": 1.43}, "counted_from": "the valence band's top", "reference_counted_from": "the Fermi level"}, "ground_state": {"method": "r²SCAN", "program": "our DFT code", "energy_above_hull_meV_per_atom": 0, "magnetic_order": "antiferromagnetic"}, "notes_on_the_results": {"notes": ["The remaining notes are on the crystal's structure and ground state.", "Learned potentials relaxed some other structures of this formula and put them higher, and DFT didn't calculate them, so one may still be lower."]}, "run_times": {"this_property": ["Our DFT code, PBEsol DFPT permittivity and Born charges with their ground state (20 atoms, 36 k-points, 144-point k-mesh for the field's response in a reduced basis, spin-polarised): 2.4 min on 16 vCPUs (AMD EPYC).", "pydefect, image-charge correction: 2 s on 4 vCPUs (AMD EPYC).", "Its runs, timed or not, include those on its reference."]}}